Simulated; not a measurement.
{"formula": "Cu2Zn2Ga", "space_group": "C2/m", "property": "plasma frequency and Fermi velocity", "method": {"name": "r²SCAN", "program": "The DFT code and BoltzTraP2 26.3.1", "known_error": "In our tests on 28 metals, its plasma frequencies missed the measured ones by 13% in the median and were mostly too high, most of all in the magnets Fe and FeSn, at 1.7 and 2.6 times the measured."}, "notes": ["BoltzTraP2 interpolated the bands from 5251 irreducible k-points. The sums over the Fermi surface are at 300 K, without spin–orbit coupling. The plasma frequency is Drude's, unscreened. All electrons are taken to have one mean free path λ, which isn't calculated. Correlations that make electrons heavier are left out."], "values": {"plasma_frequency_eV": 8.44, "rms_fermi_velocity_1e5_m_per_s": 12.3, "resistivity_times_mean_free_path_1e-16_ohm_m2": 8.94, "lowest_plasma_frequency_eV": 8.0, "highest_plasma_frequency_eV": 8.96, "resistivity_times_mean_free_path_along_best_axis_1e-16_ohm_m2": 7.85, "resistivity_times_mean_free_path_along_worst_axis_1e-16_ohm_m2": 10.2}, "structure": {"cell": {"a": 8.16, "b": 3.738, "c": 5.869, "beta": 133.2}, "sites": [["Cu", "4i", 0.3997, 0, 0.2001], ["Zn", "4i", 0.1971, 0, 0.6019], ["Ga", "2a", 0, 0, 0]], "relaxed_in": "r²SCAN", "starting_structure": "a calculated one from the Alexandria database"}, "ground_state": {"method": "r²SCAN", "program": "dft", "energy_above_hull_meV_per_atom": 82, "magnetic_order": "none"}, "notes_on_the_results": {"notes": ["The plasma frequency is 8.96 eV at 6° from c, 8.34 along b and 8.00 at 6° from the normal to the bc plane, with a root mean square of 8.44. On their own k-mesh, these sums have 0.23 states per eV and atom at the Fermi level.", "The resistivity times λ is 7.85 × 10⁻¹⁶ Ω m² at 10° from c, 9.06 along b and 10.2 at 10° from the normal to the bc plane, with a harmonic mean of 8.94.", "The remaining notes are on the crystal's structure and ground state.", "The crystal's relaxation began in space group P-1 with 5 atoms in the primitive cell, and ended within 0.03 Å of the higher symmetry of space group C2/m."]}, "run_times": {"this_property": ["r²SCAN single point with band energies, 7 runs (5 atoms, 840 k-points): from 8 s (bands at 320 k-points) to 15 s (bands at 1,750 k-points) on 16 vCPUs (AMD EPYC), summing to 76 s.", "BoltzTraP2, band interpolation and Boltzmann transport, 2 runs (5 atoms, 4 bands): 9 s (716 irreducible k-points) and 17 s (1,892 irreducible k-points) on 4 vCPUs (AMD EPYC).", "BoltzTraP2, band interpolation and Boltzmann transport (5 atoms, 4 bands, 5,251 irreducible k-points): 64 s on 32 vCPUs (AMD EPYC).", "Together these used 56 vCPU-minutes."]}}